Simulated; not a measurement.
{"subject": "A step of wet etching: the Al–O bond of [Al(OH)₃–OSi(OH)₃]⁻, attacked in water by HCl, with 3 further water molecules", "context": "The cluster is a free molecule that stands for one site of a silicate of Al, with no lattice to hold it. A metal starts with at most four neighbours here, fewer than it has in many solids, and so may react far more easily than its film. Its levels include its uptake of water, which is taken to be fast, so they aren't like for like with a nonmetal's. It can take up only the case's own few waters, which it shares with any second metal, so it may still have too few. The etchant is met in hydrochloric acid and the SC-2 clean. Clusters and etchants are crossed systematically, so this needn't be a workable etch, and one step's rate isn't a film's etch rate.", "cluster_smiles": "O[Si](O)(O)[O:2][Al-:1]([OH])([OH])[OH]", "etchant_smiles": "[ClH:3]", "numbered_atoms": "1 is the centre, 2 leaves it, and 3 or an atom like it attacks. Protons on N, O, S and halogens are free to move, so the names are of the starting forms.", "total_charge": -1, "method": {"search": "A learned potential (OrbMol-v2), with a correction for the solvent that we fitted to DFT, searched at random for the complexes, intermediates and saddles, with protons passing directly or by way of the other molecules. It kept only paths on which the named etchant breaks the named bond, though a water may bind the centre too, and which leave the cluster's other bonds whole. So an attack by another of the molecules, on another bond or on a capping group may be faster. It also left out structures with a further bridge to a metal, which can be much lower. Most of that search ran on a quicker network that we taught to copy the potential, which then refined the lowest. A second search tried more of the waters on each metal, and other ways of sharing them and their protons, at the minima and saddles of the likelier paths, and a third did so again at those that then seemed to decide the barrier. DFT converged those that seemed clearly lower, and ωB97M-V chose among them. B3LYP-D4 binds each of a metal's ligands about 10 kJ/mol more weakly than ωB97M-V. That, and its liking for H₃O⁺, were then allowed for in choosing those forms, the paths and the side wells. All structures are closed shells, so no path by way of radicals, or of the solid's own electrons and holes, was searched.", "structures_and_vibrations": "B3LYP-D4 in PySCF, in a C-PCM continuum of water with SMD's radii (but at least 2 Å for metals), then converged the lowest candidates, followed each saddle downhill to both its ends by relaxations in short steps, and gave the vibrations, by differences of its forces. Its basis is def2-SVP on H to F, and def2-TZVP on heavier atoms without the main groups' f functions, with diffuse functions on N, chalcogens and halogens. Every structure, vibration and energy here is from DFT or beyond. ", "energies": "Final energies are single points by PySCF, in the def2-TZVPD basis with density fitting, in SMD's continuum of water at 25 °C, with SMD18's radii for Br and I and at least 2 Å for each metal. Elements past Kr have def2's scalar-relativistic core potentials, and there is no other relativity, no spin–orbit coupling and no counterpoise correction. The second continuum is C-PCM, with 1.2 times the van der Waals radii (1.32 Å for H, and at least 2.4 Å for metals) and no surface tensions. The values in a vacuum are on the same structures. There most ions with two or more negative charges don't bind their last electrons, which only the basis holds in. CCSD(T) is a composite estimate of its basis limit in a vacuum, with ωB97M-V's solvation energy added: Hartree–Fock in quadruple zeta, MP2's correlation extrapolated from triple and quadruple zeta (both by PySCF), and Psi4's DLPNO-CCSD(T) less its local MP2 in triple zeta, with its normal cut-offs, but for a tight one on pairs and looser ones on triples. The bases are jun-cc-pV(n+d)Z for H, B to F and Al to Cl, cc-pwCVnZ for the d block, and aug-cc-pwCVnZ less its highest diffuse shell for the heavier p block, with core potentials from Cu on. The d block's outer cores and the heavier p block's d shells are correlated, and other cores are frozen. On 14 small reactions of ours, the local approximation was 0.014 eV (0.6% of their mean size) from canonical CCSD(T) on average, and at most 0.04 eV (3%), and bound every complex a little too weakly.", "charges_and_bond_orders": "Charges, Wiberg's bond orders (both in intrinsic atomic orbitals) and frontier levels are ωB97M-V's in SMD. Atoms are numbered by their lines in that point's own structure, and angles are in degrees.", "free_energies": "A free energy adds to each method's energy the zero-point and thermal terms of a rigid rotor and harmonic oscillator, with Grimme's free-rotor entropy for soft modes, at 1 mol/L. Each state is the lowest arrangement that was found for it, with no symmetry number or entropy of conformers, so values are for one bond. Changes of conformer and of hydrogen bonds, the moves of protons away from an intermediate's centre or within the reactants' and products' complexes, and a metal's uptake of water are all taken to be fast.", "barriers_and_rates": "The barrier is the largest rise in free energy along the path, from the separate reactants, their complex, or any intermediate that is reached before that rise's top. B3LYP-D4, with estimated thermal terms, judges which minima off the path are so reached. But where such a minimum seemed deep enough to raise the barrier, and its way in lay within about 30 kJ/mol of that top, ωB97M-V at 25 °C settles it for all methods. Every method's barrier is along the path that is lowest by ωB97M-V, which needn't be its own lowest. Rates are Eyring's, with no tunnelling or recrossing. The continuum is that of pure water at 25 °C at every temperature, which is a rough stand-in for a hot or concentrated bath, and its own entropy is counted in the energy. Bringing molecules together costs a gas's entropy here, so a barrier from the separate reactants probably grows too fast with temperature, by roughly 15 kJ/mol in 100 K, and these rates give no reliable activation energy."}, "known_errors": "These calculations missed their check against measurements, in every method. On 31 measured rates of molecules in water, ωB97M-V's barriers are 13 kJ/mol (17%) off on average, which is over a hundredfold in rate. It orders 49 of 53 clearly different pairs of molecules' rates rightly, but its differences are about as far off as the measured ones are large. Against 19 etch rates of Si, Ge and their compounds, each taken as one site's barrier, it's 27 kJ/mol (30%) off, and orders only 16 of 21 clear pairs rightly, so it doesn't predict selectivities. Its 22 activation energies are 30 kJ/mol (51%) too low on average. No molecule tested an oxidation, fluoride's attack on Si, or any bond of Si or Ge but Si–O, and nothing tested HfO₂, ZrO₂, a low-k film or any III–V compound but AlN. For metals, ωB97M-V's barriers are 15 kJ/mol (29%) too low on average for eight exchanges on dissolved Al and Ga. Against nine etch rates of metals' oxides they are 44 (54%) too low, and order only 8 of 14 clear pairs rightly. In our own tests, three new searches in place of the one, with an earlier and less thorough way of following them up, moved 102 barriers by 4 kJ/mol (6%) on average, 13 of them by over 10, and by at most 26. Converging and vibrating the structures again in a triple-zeta basis on every atom moved 21 smaller cases' barriers by 1.2 kJ/mol (1.4%) on average, and by at most 4. The forces leave out the grid's response. Adding it, on a finer grid, moved 34 structures' free energies by 0.3 kJ/mol on average (0.4% of a typical barrier), and by at most 3.", "separate_reactants": {"about": "The zero of every level is the cluster alone at 1 mol/L, and the etchant together with its waters at 1 mol/L, each in the continuum. That leaves out the coming together of Cl⁻ and H₃O⁺ from a dilute bath, whose free energy is +22 kJ/mol by ωB97M-V at 1 mol/L, from three waters round each. Its metal has taken up no more water there, so the other levels include any that it then binds.", "cluster": {"centre": "Al2", "centre's_charge": 1.51, "centre's_neighbours": [{"atoms": "Al2–O5", "group": "O(Si), which leaves", "length_ang": 1.773, "bond_order": 0.53, "charge": -1.09, "hydrogen_bonds_accepted": 0}, {"atoms": "Al2–O1", "group": "OH", "length_ang": 1.759, "bond_order": 0.62, "charge": -1.0, "hydrogen_bonds_accepted": 0, "angle_from_the_leaving_atom": 112}, {"atoms": "Al2–O3", "group": "OH", "length_ang": 1.759, "bond_order": 0.62, "charge": -1.0, "hydrogen_bonds_accepted": 0, "angle_from_the_leaving_atom": 113}, {"atoms": "Al2–O4", "group": "OH", "length_ang": 1.779, "bond_order": 0.57, "charge": -0.96, "hydrogen_bonds_accepted": 1, "angle_from_the_leaving_atom": 101}], "highest_filled_eV": -10.406, "lowest_empty_eV": 0.567}, "etchant_with_its_waters": {"molecules": "Cl⁻ + H₃O⁺ + 2 H₂O", "highest_filled_eV": -9.665}}, "mechanism": "binding first: the metal takes a new group, beside its waters or in place of one, and the bond breaks afterwards", "lowest_path_found": [{"point": "the reactants' complex", "molecules": "AlSiH₇O₇ + Cl⁻ + 3 H₂O", "free_energy_at_25_C_kJ_per_mol": {"ωB97M-V": -35.4, "PBE0-D3(BJ)": -38.7, "r²SCAN-D4": -38.2, "LC-ωPBE-D3(BJ)": -32.0, "ωB97M-V in C-PCM": -48.2}, "energy_without_thermal_terms_by_ωB97M-V_kJ_per_mol": -106.8, "centre": "Al6", "centre's_charge": 1.55, "centre's_neighbours": [{"atoms": "Al6–O5", "group": "O(Si), which leaves", "length_ang": 1.738, "bond_order": 0.58, "charge": -1.07, "hydrogen_bonds_accepted": 0}, {"atoms": "Al6–O7", "group": "OH₂", "length_ang": 1.851, "bond_order": 0.41, "charge": -0.75, "hydrogen_bonds_accepted": 0, "angle_from_the_leaving_atom": 107}, {"atoms": "Al6–O8", "group": "OH", "length_ang": 1.755, "bond_order": 0.59, "charge": -0.95, "hydrogen_bonds_accepted": 1, "angle_from_the_leaving_atom": 108}, {"atoms": "Al6–O9", "group": "OH", "length_ang": 1.738, "bond_order": 0.66, "charge": -0.98, "hydrogen_bonds_accepted": 0, "angle_from_the_leaving_atom": 109}]}, {"point": "saddle 1", "what": "Between the two ends of its descents, Al6–Cl10 forms and H17 moves from O12 to O5.", "unstable_mode_per_cm": "570i", "that_mode_mostly_changes": ["O12–H17", "O5–H17"], "free_energy_at_25_C_kJ_per_mol": {"ωB97M-V": 13.7, "PBE0-D3(BJ)": 10.3, "r²SCAN-D4": 6.6, "LC-ωPBE-D3(BJ)": 13.3, "ωB97M-V in C-PCM": -6.8}, "energy_without_thermal_terms_by_ωB97M-V_kJ_per_mol": -44.8, "centre": "Al6", "centre's_charge": 1.38, "centre's_neighbours": [{"atoms": "Al6–O5", "group": "OH(Si), which leaves", "length_ang": 1.916, "bond_order": 0.37, "charge": -0.94, "hydrogen_bonds_accepted": 0}, {"atoms": "Al6–O7", "group": "OH", "length_ang": 1.782, "bond_order": 0.56, "charge": -0.94, "hydrogen_bonds_accepted": 1, "angle_from_the_leaving_atom": 93}, {"atoms": "Al6–O8", "group": "OH", "length_ang": 1.779, "bond_order": 0.56, "charge": -0.94, "hydrogen_bonds_accepted": 1, "angle_from_the_leaving_atom": 93}, {"atoms": "Al6–O9", "group": "OH", "length_ang": 1.783, "bond_order": 0.56, "charge": -0.94, "hydrogen_bonds_accepted": 1, "angle_from_the_leaving_atom": 93}, {"atoms": "Al6–Cl10", "group": "Cl", "length_ang": 2.605, "bond_order": 0.43, "charge": -0.69, "hydrogen_bonds_accepted": 0, "angle_from_the_leaving_atom": 180}], "other_changing_bonds": [{"atoms": "O5–H17", "length_ang": 1.187, "bond_order": 0.43}, {"atoms": "O12–H17", "length_ang": 1.234, "bond_order": 0.4}]}, {"point": "intermediate 1", "what": "an intermediate with the bond whole, and a new group other than water on the metal", "molecules": "AlSiH₇O₇Cl⁻ + 3 H₂O", "free_energy_at_25_C_kJ_per_mol": {"ωB97M-V": 3.8, "PBE0-D3(BJ)": 4.3, "r²SCAN-D4": 2.4, "LC-ωPBE-D3(BJ)": 4.4, "ωB97M-V in C-PCM": -17.1}, "energy_without_thermal_terms_by_ωB97M-V_kJ_per_mol": -59.9, "centre": "Al6", "centre's_charge": 1.35, "centre's_neighbours": [{"atoms": "Al6–O5", "group": "OH(Si), which leaves", "length_ang": 2.016, "bond_order": 0.3, "charge": -0.87, "hydrogen_bonds_accepted": 0}, {"atoms": "Al6–O7", "group": "OH", "length_ang": 1.784, "bond_order": 0.56, "charge": -0.94, "hydrogen_bonds_accepted": 1, "angle_from_the_leaving_atom": 89}, {"atoms": "Al6–O8", "group": "OH", "length_ang": 1.784, "bond_order": 0.56, "charge": -0.94, "hydrogen_bonds_accepted": 1, "angle_from_the_leaving_atom": 88}, {"atoms": "Al6–O9", "group": "OH", "length_ang": 1.782, "bond_order": 0.55, "charge": -0.93, "hydrogen_bonds_accepted": 1, "angle_from_the_leaving_atom": 88}, {"atoms": "Al6–Cl10", "group": "Cl", "length_ang": 2.428, "bond_order": 0.55, "charge": -0.62, "hydrogen_bonds_accepted": 0, "angle_from_the_leaving_atom": 179}]}, {"point": "saddle 2", "what": "Between the two ends of its descents, Al6–O5 breaks.", "unstable_mode_per_cm": "79i", "that_mode_mostly_changes": ["O5–Al6"], "free_energy_at_25_C_kJ_per_mol": {"ωB97M-V": 14.2, "PBE0-D3(BJ)": 15.7, "r²SCAN-D4": 14.9, "LC-ωPBE-D3(BJ)": 16.1, "ωB97M-V in C-PCM": -2.5}, "energy_without_thermal_terms_by_ωB97M-V_kJ_per_mol": -53.9, "centre": "Al6", "centre's_charge": 1.36, "centre's_neighbours": [{"atoms": "Al6–O5", "group": "OH(Si), which leaves", "length_ang": 2.594, "bond_order": 0.13, "charge": -0.89, "hydrogen_bonds_accepted": 0}, {"atoms": "Al6–O7", "group": "OH", "length_ang": 1.767, "bond_order": 0.58, "charge": -0.94, "hydrogen_bonds_accepted": 1, "angle_from_the_leaving_atom": 78}, {"atoms": "Al6–O8", "group": "OH", "length_ang": 1.78, "bond_order": 0.54, "charge": -0.9, "hydrogen_bonds_accepted": 2, "angle_from_the_leaving_atom": 78}, {"atoms": "Al6–O9", "group": "OH", "length_ang": 1.766, "bond_order": 0.58, "charge": -0.93, "hydrogen_bonds_accepted": 1, "angle_from_the_leaving_atom": 79}, {"atoms": "Al6–Cl10", "group": "Cl", "length_ang": 2.261, "bond_order": 0.69, "charge": -0.54, "hydrogen_bonds_accepted": 0, "angle_from_the_leaving_atom": 179}]}, {"point": "the products' complex", "molecules": "SiH₄O₄ + AlH₃O₃Cl⁻ + 3 H₂O", "free_energy_at_25_C_kJ_per_mol": {"ωB97M-V": -1.2, "PBE0-D3(BJ)": -5.0, "r²SCAN-D4": -3.8, "LC-ωPBE-D3(BJ)": -0.3, "ωB97M-V in C-PCM": -12.5}, "energy_without_thermal_terms_by_ωB97M-V_kJ_per_mol": -75.5, "centre": "Al6", "centre's_charge": 1.39, "centre's_neighbours": [{"atoms": "Al6–O5", "group": "OH(Si), which leaves", "length_ang": 4.455, "bond_order": 0, "charge": -0.93, "hydrogen_bonds_accepted": 1}, {"atoms": "Al6–O7", "group": "OH", "length_ang": 1.757, "bond_order": 0.6, "charge": -0.95, "hydrogen_bonds_accepted": 1}, {"atoms": "Al6–O8", "group": "OH", "length_ang": 1.771, "bond_order": 0.55, "charge": -0.91, "hydrogen_bonds_accepted": 2}, {"atoms": "Al6–O9", "group": "OH", "length_ang": 1.767, "bond_order": 0.56, "charge": -0.91, "hydrogen_bonds_accepted": 2}, {"atoms": "Al6–Cl10", "group": "Cl", "length_ang": 2.194, "bond_order": 0.77, "charge": -0.5, "hydrogen_bonds_accepted": 0}]}], "barrier": {"at_25_C_kJ_per_mol": {"ωB97M-V": 49.6, "PBE0-D3(BJ)": 54.4, "r²SCAN-D4": 53.1, "LC-ωPBE-D3(BJ)": 48.1, "ωB97M-V in C-PCM": 45.7}, "range_over_the_methods_kJ_per_mol": 8.7, "that_range_as_percent_of_ωB97M-V's_barrier": 18, "by_ωB97M-V_it_runs": "from the reactants' complex to saddle 2", "its_parts_by_ωB97M-V_kJ_per_mol": {"energy_in_a_vacuum": 28.2, "the_continuum": 24.6, "zero_point_energy": -2.7, "thermal_enthalpy": 0.0, "minus_T_times_entropy": -0.6}, "the_same_rise_by_the_structures'_B3LYP-D4_kJ_per_mol": 60.0}, "rates": [{"celsius": 25, "barrier_by_ωB97M-V_kJ_per_mol": 49.6, "log10_of_the_rate_per_second_with_1_mol_per_L_of_etchant_with_its_parts_together": {"ωB97M-V": 4.1, "PBE0-D3(BJ)": 3.3, "r²SCAN-D4": 3.5, "LC-ωPBE-D3(BJ)": 4.4, "ωB97M-V in C-PCM": 4.8}}, {"celsius": 80, "barrier_by_ωB97M-V_kJ_per_mol": 49.7, "log10_of_the_rate_per_second_with_1_mol_per_L_of_etchant_with_its_parts_together": {"ωB97M-V": 5.5, "PBE0-D3(BJ)": 4.8, "r²SCAN-D4": 5.0, "LC-ωPBE-D3(BJ)": 5.7, "ωB97M-V in C-PCM": 6.1}}], "net_reaction": {"about": "That bond's reaction with the neutral reagent, between separate molecules in the continuum with no explicit water, each at 1 mol/L but for water, which is pure. Against eight measured equilibria, ωB97M-V's net reactions are 28 kJ/mol (109%) too favourable for the four in which HF replaces a borate's OH, and 6 (47%) off on average for the rest.", "smiles": "Cl + [OH][Al-]([OH])([OH])[O][Si](O)(O)O >> O[Si](O)(O)O + [OH][Al-]([OH])([OH])[Cl]", "free_energy_at_25_C_kJ_per_mol": {"ωB97M-V": -27.8, "PBE0-D3(BJ)": -30.4, "r²SCAN-D4": -25.9, "LC-ωPBE-D3(BJ)": -28.0, "CCSD(T)": -27.1, "ωB97M-V in C-PCM": -24.4}, "energy_without_thermal_terms_by_ωB97M-V_kJ_per_mol": -20.7}, "starts_in_the_search": 11253, "series": ["[M(OH)₃–OSi(OH)₃]⁻, in which what changes is the element M", "[Al(OH)₃–OSi(OH)₃]⁻ with each etchant"], "structures_ang": {"the separate cluster": ["O 1.105 -1.327 -2.375", "Al 0.993 -0.065 -1.155", "O 2.656 0.481 -0.985", "O -0.158 1.234 -1.548", "O 0.311 -0.672 0.365", "Si -0.845 -0.169 1.360", "O -0.302 0.356 2.824", "O -1.900 -1.383 1.733", "O -1.627 1.117 0.699", "H 0.286 -1.773 -2.626", "H 2.823 1.187 -0.347", "H 0.060 1.892 -2.220", "H 0.039 -0.305 3.444", "H -2.213 -1.940 1.004", "H -1.228 1.368 -0.175"], "the reactants' complex": ["O -1.718 2.028 1.358", "Si -0.375 1.159 1.724", "O 0.037 1.547 3.269", "O 0.802 1.627 0.665", "O -0.604 -0.426 1.680", "Al -0.620 -1.829 0.655", "O -1.005 -1.242 -1.058", "O 1.017 -2.453 0.560", "O -1.886 -2.905 1.166", "Cl -2.991 1.060 -1.340", "O 0.963 -0.252 -2.400", "O 2.513 -0.340 -0.099", "O -0.071 2.265 -1.923", "H -2.174 1.788 0.516", "H 0.264 2.468 3.464", "H 1.500 0.958 0.446", "H -0.214 -0.900 -1.619", "H 1.189 -3.252 0.043", "H -2.007 -3.739 0.694", "H -1.726 -0.557 -1.161", "H 0.649 0.686 -2.383", "H 1.678 -0.270 -1.724", "H 3.452 -0.401 0.132", "H 2.084 -1.192 0.193", "H -1.012 1.994 -1.859", "H 0.254 2.176 -0.999"], "saddle 1": ["O 2.135 2.463 -0.965", "Si 1.311 2.033 0.384", "O 2.281 1.793 1.667", "O 0.332 3.335 0.568", "O 0.441 0.660 0.139", "Al 0.339 -1.051 0.994", "O 0.851 -1.928 -0.471", "O 1.545 -0.601 2.223", "O -1.399 -0.884 1.351", "Cl 0.217 -3.371 2.170", "O -3.169 -0.027 -0.416", "O -1.045 0.776 -1.770", "O 0.015 -1.357 -2.914", "H 2.805 1.852 -1.305", "H 2.148 0.872 2.057", "H -0.262 3.352 1.332", "H -0.285 0.726 -0.798", "H 1.761 -1.284 2.871", "H -1.741 -1.658 1.821", "H 0.899 -2.882 -0.319", "H -3.682 0.694 -0.021", "H -2.550 -0.348 0.308", "H -1.933 0.524 -1.377", "H -0.751 -0.004 -2.328", "H -0.609 -2.044 -3.191", "H 0.343 -1.642 -2.008"], "intermediate 1": ["O 2.050 2.262 -1.420", "Si 1.307 1.783 -0.043", "O 2.382 1.514 1.142", "O 0.223 2.958 0.243", "O 0.494 0.339 -0.253", "Al 0.139 -1.263 0.918", "O 0.448 -2.314 -0.490", "O -1.496 -0.605 1.191", "O 1.501 -0.746 1.943", "Cl -0.304 -3.176 2.347", "O -1.903 1.996 1.522", "O -1.219 0.490 -2.174", "O -0.711 -2.051 -2.862", "H 2.855 1.793 -1.687", "H 2.188 0.640 1.614", "H -0.588 2.677 0.757", "H -0.208 0.387 -0.996", "H -2.047 -1.159 1.761", "H 1.661 -1.266 2.741", "H 0.397 -3.253 -0.261", "H -1.885 2.172 2.475", "H -1.771 1.004 1.434", "H -2.125 0.545 -1.833", "H -1.128 -0.432 -2.541", "H -0.237 -2.183 -1.987", "H -0.021 -2.113 -3.540"], "saddle 2": ["O 1.190 -2.625 0.848", "Si 1.857 -1.448 -0.063", "O 2.783 -2.112 -1.243", "O 2.912 -0.481 0.720", "O 0.579 -0.578 -0.625", "Al -1.648 -0.106 0.618", "O -2.207 -0.313 -1.045", "O -0.734 1.386 0.941", "O -1.098 -1.555 1.466", "Cl -3.581 0.334 1.705", "O 0.673 2.022 -1.321", "O 1.583 1.227 2.304", "O -1.465 1.409 -2.977", "H 1.388 0.830 3.166", "H 2.400 -2.827 -1.772", "H 2.493 0.165 1.353", "H 0.704 1.281 1.838", "H 0.282 -2.345 1.179", "H -1.620 -1.836 2.229", "H -3.165 -0.414 -1.132", "H 0.160 2.010 -0.477", "H 0.758 0.324 -0.999", "H -1.257 2.093 1.344", "H -1.754 0.741 -2.295", "H -0.026 1.934 -2.012", "H -1.208 0.885 -3.750"], "the products' complex": ["O 1.093 2.168 1.169", "Si 0.115 2.543 -0.084", "O -1.460 2.269 0.263", "O 0.362 4.147 -0.306", "O 0.542 1.703 -1.430", "Al -0.649 -1.370 1.566", "O -0.328 -2.900 0.765", "O -1.795 -0.348 0.685", "O 0.866 -0.465 1.660", "Cl -1.436 -1.730 3.583", "O 2.380 -0.399 -0.698", "O 0.740 -2.417 -1.734", "O -1.092 -0.336 -2.010", "H 1.048 1.212 1.443", "H -1.676 1.316 0.466", "H -0.050 4.573 -1.071", "H -0.080 0.976 -1.728", "H -2.732 -0.579 0.762", "H 1.488 -0.742 2.349", "H -1.038 -3.557 0.740", "H 1.923 -0.502 0.169", "H 1.934 0.385 -1.077", "H 1.430 -1.765 -1.472", "H 0.349 -2.683 -0.864", "H -0.474 -1.105 -2.050", "H -1.459 -0.395 -1.096"]}, "run_times": ["search by a learned potential (OrbMol-v2) plus a model of solvation (26 atoms): 759 s on 32 vCPUs (AMD EPYC).", "convergence of saddles, with the descents to their ends, by B3LYP-D4 in C-PCM water, in PySCF, 3 runs (26 atoms): 384 to 734 s each on 8 vCPUs (AMD EPYC).", "relaxation of the lowest candidates by B3LYP-D4 in C-PCM water, in PySCF, 5 runs (15 to 26 atoms): 67 to 574 s each on 8 vCPUs (AMD EPYC, Intel Xeon).", "search by a learned potential (OrbMol-v2) plus a model of solvation, 6 runs (11 to 26 atoms): 124 to 1,198 s each on 16 vCPUs (AMD EPYC, Intel Xeon).", "vibrations by B3LYP-D4 in C-PCM water, in PySCF, 6 runs (26 atoms): 505 to 654 s each on 32 vCPUs (AMD EPYC, Intel Xeon).", "def2-TZVPD single points in PySCF, in four functionals in SMD water, and in ωB97M-V also in C-PCM and a vacuum, 6 runs (26 atoms): 502 to 709 s each on 8 vCPUs (AMD EPYC, Intel Xeon).", "vibrations by B3LYP-D4 in C-PCM water, in PySCF (15 atoms): 213 s on 16 vCPUs (AMD EPYC).", "relaxation of the lowest candidates by B3LYP-D4 in C-PCM water, in PySCF, 4 runs (2 to 11 atoms): 16 to 324 s each on 4 vCPUs (AMD EPYC).", "vibrations by B3LYP-D4 in C-PCM water, in PySCF, 4 runs (2 to 11 atoms): 7 to 170 s each on 4 vCPUs (AMD EPYC).", "search by a learned potential (OrbMol-v2) plus a model of solvation, 3 runs (2 to 9 atoms): 9 to 208 s each on 4 vCPUs (AMD EPYC, Intel Xeon).", "def2-TZVPD single points in PySCF, in four functionals in SMD water, and in ωB97M-V also in C-PCM and a vacuum, 5 runs (2 to 15 atoms): 9 to 252 s each on 4 vCPUs (AMD EPYC, Intel Xeon)."]}